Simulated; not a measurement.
{"material": "amorphous Ta₅₀Ir₅₀", "nominal_atomic_percent": {"Ir": 50, "Ta": 50}, "how_its_cells_were_made": "The learned potential PET-MAD-S 1.6 cooled 6 melts of about 100 atoms (starting temperature 2700 to 3200 K) at 21 to 25 K/ps, with its pressure corrected to DFT's, to 45% of their starting temperature, and then to 300 K in a few ps. VASP, in r²SCAN at one k-point, without spin, then relaxed each glass's atoms and volume at 0 K. So fast a quench leaves more disorder than a real glass has, and the composition may really crystallise or unmix.", "cell": "Number 3 of 6. One cell's values scatter about the glass's.", "atoms_in_the_cell": {"Ir": 50, "Ta": 50}, "structure": {"method": "A learned potential's quench, relaxed in r²SCAN by VASP.", "cubic_cell_side_angstrom": 11.843, "positions_angstrom": {"Ir": [[4.68, 5.04, 1.82], [0.89, 5.04, 7.69], [2.93, 5.82, 9.55], [2.34, 1.2, 6.89], [9.16, 2.67, 9.06], [4.99, 4.46, 5.95], [7.13, 3.49, 7.48], [8.74, 0.62, 10.9], [6.65, 8.81, 2.58], [3.22, 3.52, 8.27], [0.42, 8.39, 11.63], [7.62, 8.61, 5.16], [1.11, 0.91, 9.43], [6.72, 6.43, 7.0], [10.85, 6.9, 3.88], [8.39, 10.97, 6.47], [2.25, 2.41, 3.82], [4.02, 0.32, 4.64], [1.83, 10.0, 9.26], [10.93, 9.37, 8.87], [6.92, 7.66, 9.9], [6.9, 1.36, 5.08], [8.17, 6.65, 3.15], [9.74, 4.59, 2.69], [5.97, 10.1, 9.07], [10.57, 6.84, 7.79], [5.35, 2.33, 9.33], [7.68, 10.72, 1.0], [6.86, 5.35, 11.29], [0.79, 4.84, 3.1], [1.58, 7.49, 2.55], [5.35, 11.31, 2.15], [5.15, 2.31, 1.16], [9.28, 1.79, 6.49], [9.95, 9.28, 0.58], [0.44, 11.14, 7.04], [1.15, 8.51, 7.12], [10.93, 4.9, 9.7], [4.68, 6.86, 11.33], [9.31, 2.6, 1.12], [5.16, 8.55, 6.85], [0.93, 1.06, 0.37], [5.71, 11.28, 6.7], [0.03, 1.75, 5.44], [3.29, 1.68, 11.0], [0.48, 9.33, 4.29], [11.82, 4.2, 0.58], [9.81, 4.37, 7.11], [9.39, 1.85, 3.76], [2.9, 8.65, 0.36]], "Ta": [[7.3, 2.84, 10.98], [2.07, 6.02, 0.4], [8.31, 5.48, 8.91], [7.7, 3.88, 4.92], [9.33, 4.87, 11.68], [4.39, 7.58, 2.17], [4.38, 4.08, 11.19], [11.76, 2.19, 2.56], [8.18, 8.65, 7.79], [10.98, 4.06, 4.92], [8.2, 10.04, 10.36], [1.47, 3.69, 10.33], [5.19, 9.79, 4.49], [9.06, 6.45, 5.7], [5.02, 3.02, 3.76], [9.88, 7.49, 10.38], [7.24, 0.81, 8.46], [5.84, 6.6, 4.47], [1.49, 11.72, 4.47], [7.28, 1.43, 2.17], [3.14, 5.51, 3.83], [2.22, 3.75, 5.93], [7.8, 7.6, 0.63], [10.94, 6.74, 1.31], [0.91, 6.53, 5.5], [5.43, 5.19, 8.86], [5.46, 9.43, 11.8], [0.88, 7.2, 9.43], [0.48, 10.62, 1.91], [3.92, 8.43, 9.31], [3.46, 6.37, 6.94], [10.85, 2.12, 10.85], [2.94, 9.97, 2.63], [7.18, 4.49, 2.01], [5.81, 0.31, 11.25], [2.78, 11.0, 11.41], [3.06, 8.19, 4.86], [10.08, 11.83, 8.3], [10.5, 9.06, 6.16], [11.47, 10.96, 10.84], [11.73, 2.59, 7.9], [7.73, 11.05, 3.84], [9.92, 0.04, 1.55], [3.86, 0.16, 8.83], [3.09, 10.31, 6.74], [9.63, 9.06, 3.11], [4.86, 1.95, 6.68], [10.38, 11.54, 4.76], [2.52, 3.41, 1.4], [3.07, 0.82, 1.99]]}}, "density": {"method": "The volume that VASP's r²SCAN gave after the learned potential's quench.", "known_error": "Against 31 measured amorphous metals it was 3% high on average, and its root-mean-square error in a change was 9%.", "g_per_cm3": 18.7}, "resistivity": {"method": "Calculated by the Kubo–Greenwood formula, in r²SCAN without spin, by our plane-wave PAW DFT code, at 500 eV on a shifted 3×3×3 mesh. The formula's delta function is broadened to a half-width of 0.1 eV at 1/e of its height. The conductivity is averaged over the axes. The structure is VASP's relaxed one, with no thermal motion, so the temperature enters only by the Fermi function. Spin–orbit coupling, localisation beyond the cell, and a real sample's impurities, voids and surfaces are left out.", "known_error": "It narrowly missed our bar on 93 measured amorphous metals with under 40% of Mn, Fe and Co. It was about 10% low on average, and the root-mean-square error of the logarithm was 26% (32% among films), against 53% for one constant. By a split made afterwards, the 71 that are based on transition metals give 21% against 28%, with 83% of clearly different pairs in the right order, where our bar is 85%. All ten that measure over 300 µΩ cm came out at 0.4 to 0.7 of that. Only one of the 93 held nitrogen, and none was a boride or phosphide of an early transition metal.", "cautions": ["Some of these results are doubtful; see the notes after them."], "at_300_k_microohm_cm": 214.0, "at_other_broadenings_microohm_cm": {"0.05 eV": 222.0, "0.2 eV": 199.0, "0.4 eV": 185.0}, "notes_on_the_results": {"cautions": ["In this cell, the program found no broadening at which the conductivity is level at 300 K.", "The ten checked alloys that were calculated at over 200 µΩ cm came out at 0.5 to 1.4 of their measured values, and mostly too low."]}}, "density_of_states": {"method": "Our sums over the same levels, in r²SCAN without spin, by our plane-wave PAW DFT code, each broadened by exp(−x²/s²) with s = 0.15 eV, and counting both spins.", "known_error": "It wasn't checked against measurements. A measured Sommerfeld coefficient is larger than the bare one, by the electrons' coupling to vibrations and spins.", "at_the_fermi_level_per_ev_and_atom": 0.62}, "run_times": ["r²SCAN ground state and Kubo–Greenwood sums in our DFT code (100 atoms): 388 s on 16 vCPUs (AMD EPYC)."]}